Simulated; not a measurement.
{"formula": "Ca8IrIn2", "space_group": "C2/m", "property": "Bader charges", "method": {"name": "r²SCAN, with Bader's analysis of the density", "program": "our DFT code", "known_error": "In our tests on over 100 crystals, our DFT code's and VASP's mean charges of an element differed by 0.01 e in the median, and by about 0.3 e at most, in perchlorates, where our DFT code's match a calculation with all the electrons."}, "notes": ["Sites are numbered by element in the order of the structure's list, and are given only where an element's atoms differ by 0.05 e or more.", "A Bader charge is not an oxidation state: in a salt it's usually smaller, and in an alloy it also counts how the atoms share the space.", "Our own script averages the atoms' charges, and gives any maximum of the density on a bond between two like atoms of a non-metal or metalloid to those atoms.", "Electrons between the atoms, as in an electride, count as an atom's unless the density has a maximum there.", "The values leave out spin–orbit coupling."], "structure": {"cell": {"a": 18.532, "b": 5.435, "c": 7.21, "beta": 109.68}, "sites": [["Ca", "4i", 0.0946, 0, 0.4101], ["Ca", "4i", 0.1475, 0, 0.9459], ["Ca", "4i", 0.2922, 0, 0.7155], ["Ca", "4i", 0.4804, 0, 0.2046], ["Ir", "2a", 0, 0, 0], ["In", "4i", 0.3215, 0, 0.2991]], "relaxed_in": "r²SCAN", "starting_structure": "a calculated one from the Alexandria database"}, "values": {"mean_charges_e": {"Ca": 1.2, "Ir": -3.7, "In": -2.93}, "charges_of_unlike_sites_e": {"Ca1": 1.16, "Ca2": 1.21, "Ca3": 1.21, "Ca4": 1.2}, "mean_basin_volumes_Å3": {"Ca": 18.3, "Ir": 63.5, "In": 65.9}}, "ground_state": {"method": "r²SCAN", "program": "our DFT code", "energy_above_hull_meV_per_atom": 41, "magnetic_order": "none"}, "run_times": {"this_property": ["Our DFT code, r²SCAN single point with Bader charges (11 atoms, 315 k-points): 19 s on 16 vCPUs (AMD EPYC)."]}}